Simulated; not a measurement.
{"formula": "CsGeCl3", "space_group": "R3m", "property": "relaxed structure and ground state", "method": {"name": "r²SCAN", "program": "VASP 6.6.1", "in_general": "The crystal is relaxed with density functional theory in VASP, a plane-wave PAW code, using r²SCAN, a meta-GGA functional, with spin. DFT starts from a learned potential's guess (PET-MAD or PET-OMat) where that lies near the starting structure, and from the starting structure too where the guess goes far. A few collinear magnetic orders are tried wherever a moment survives, and the relaxation keeps the starting symmetry unless such an order lowers it. All this is at 0 K, for perfectly ordered crystals, without zero-point energy, spin–orbit coupling, a Hubbard U or long-range dispersion forces. VASP gives the energies, forces and stresses, and our own optimiser moves the atoms and the cell, with the stress corrected for the finite cutoff."}, "structure": {"cell": {"a": 7.707, "c": 9.517}, "sites": [["Cs", "3a", 0, 0, 0], ["Ge", "3a", 0, 0, 0.4825], ["Cl", "9b", 0.1504, 0.8496, 0.35]], "relaxed_in": "r²SCAN", "starting_structure": "a calculated one from the Materials Project", "before_relaxation": {"space_group": "R3m", "cell": {"a": 7.694, "c": 9.535}, "sites": [["Cs", "3a", 0, 0, 0], ["Ge", "3a", 0, 0, 0.4829], ["Cl", "9b", 0.1506, 0.8494, 0.351]]}}, "values": {"volume_Å3_per_atom": 32.63, "density_g_per_cm3": 3.17, "formation_energy_eV_per_atom": -1.529, "cohesive_energy_eV_per_atom": 3.21, "band_gap_eV": 2.41, "least_direct_gap_eV": 2.41, "magnetic_order": "none"}, "notes_on_the_results": {"notes": ["Relaxed CsGeCl₃: space group R3m, 5 atoms in the primitive cell, 32.63 Å³ per atom, 3.17 g/cm³", "Neighbours: Cs has 12 Cl (6 at 3.86, 3 at 3.88 and 3 at 3.89 Å) [CsCl₁₂ cuboctahedron]. Ge has 6 Cl (3 at 2.37 and 3 at 3.10 Å) [GeCl₃ trigonal pyramid]. Cl has 2 Ge at 2.37 and 3.10 Å (174° apart) and 4 Cs (2 at 3.86, 1 at 3.88 and 1 at 3.89 Å).", "Formation energy: −1.529 eV per atom, from bcc Cs (space group Im-3m), Ge (space group Fd-3m) and Cl₂ molecules.", "Magnetism: no moments survive from a start with parallel spins.", "Band gap (r²SCAN): 2.41 eV, direct, at the zone-boundary point k = (0, 0, 1.5). Here k is in the reciprocal axes of the conventional cell."]}, "run_times": {"this_calculation": ["VASP, r²SCAN single point, 2 runs (5 atoms): 96 s (32 k-points, spin-polarised, light settings) and 97 s (128 k-points) on 4 vCPUs (Intel Xeon).", "The learned potential PET-OMat, finite-difference Hessian to precondition DFT's relaxation (5 atoms): 8 s on 4 vCPUs (Intel Xeon).", "VASP, r²SCAN relaxation (5 atoms, 32 k-points, 3 steps): 3.0 min on 4 vCPUs (Intel Xeon).", "VASP, r²SCAN single point with band energies (5 atoms, 54 k-points, bands at 86 k-points): 5.5 min on 4 vCPUs (Intel Xeon).", "Together these used 47 vCPU-minutes."]}}